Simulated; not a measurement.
{"formula": "Ge4SeS3", "space_group": "P-1", "property": "core-level binding energy in X-ray photoemission", "of": {"line": "S 2p3/2"}, "method": {"name": "HSE06 without the valence electrons' spin–orbit coupling, with a core electron taken out of one atom in a supercell of 64 atoms, and the valence electrons relaxed (ΔSCF)", "program": "dft", "known_error": "In our tests without moments, this calculation in HSE06 missed 25 measured lines of B to Ti by 0.45 eV on average, mostly on the low side."}, "notes": ["The hole leaves the supercell charged. The DFT code adds 0.17 eV for its periodic images, with the electrons' permittivity of 10.9 to 11.7 that it gives in r²SCAN.", "Counted from the valence band's top, an energy tells as much of that top as of the atom's charge, and a spectrum that is counted from the Fermi level would lie higher.", "The sites of S are numbered as the structure lists them, and a value without a site is the mean over its atoms.", "The energies are the calculation's own, with no measured line to set their scale. In the supercell, the DFT code's search for a lower state of the electrons was off. Satellites, vibrations and surfaces are left out.", "The remaining notes are on the crystal's structure and ground state.", "The gap in r²SCAN+rVV10 is typically 20 to 30% too narrow, by our tests."], "structure": {"cell": {"a": 5.772, "b": 5.772, "c": 11.264, "alpha": 101.97, "beta": 101.65, "gamma": 101.43}, "sites": [["Ge", "2i", 0.114, 0.2517, 0.117], ["Ge", "2i", 0.2436, 0.624, 0.6295], ["Ge", "2i", 0.2426, 0.8628, 0.3712], ["Ge", "2i", 0.3783, 0.2492, 0.8776], ["Se", "2i", 0.2989, 0.2984, 0.3498], ["S", "2i", 0.194, 0.2135, 0.6569], ["S", "2i", 0.2077, 0.6945, 0.1495], ["S", "2i", 0.2967, 0.8087, 0.8512]], "relaxed_in": "r²SCAN+rVV10", "starting_structure": "an ordered model of a disordered alloy, made by putting other elements into a structure from the Materials Project or the Crystallography Open Database and relaxing it with the learned potential PET-OMat"}, "values": {"binding_energy_from_the_valence_band_top_eV": 161.09, "binding_energy_from_the_valence_band_top_by_site_eV": {"S1": 161.1, "S2": 161.09, "S3": 161.08}, "counted_from": "the valence band's top"}, "ground_state": {"method": "r²SCAN+rVV10", "program": "dft", "energy_above_hull_meV_per_atom": 27, "magnetic_order": "none"}, "notes_on_the_results": {"notes": ["The same calculation in plain r²SCAN gives a mean of 163.35 eV. Part of that difference is the core's own, and alike in all of the element's crystals."]}, "run_times": {"this_property": ["HSE06 single point (16 atoms, 32 k-points): 40 s on 16 vCPUs (AMD EPYC).", "r²SCAN DFPT permittivity and Born charges with their ground state (16 atoms, 64 k-points, 120-point k-mesh for the density and further k-points of its own for the field's response): 2.3 min on 16 vCPUs (AMD EPYC).", "pydefect, image-charge correction: 3 s on 4 vCPUs (AMD EPYC).", "HSE06 ΔSCF core-level binding energy from a ground state and a spin-polarised core-hole run, 3 runs (64 atoms, 8 k-points): 49 min to 1.7 h each on 32 vCPUs, summing to 3.4 h.", "r²SCAN+rVV10 single point (16 atoms, 32 k-points): 14 s on 4 vCPUs (AMD EPYC).", "r²SCAN single point (16 atoms, 32 k-points): 16 s on 4 vCPUs (AMD EPYC).", "r²SCAN ΔSCF core-level binding energy from a ground state and a spin-polarised core-hole run, 3 runs (64 atoms, 8 k-points): 2.2 to 3.1 min each on 16 vCPUs (AMD EPYC), summing to 8.1 min.", "Together these used 110 vCPU-hours."]}}